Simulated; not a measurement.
{"formula": "Ag3InGa2Se6", "space_group": "I-4", "property": "point defect", "of": {"defect": "Ga vacancy", "site": ["Ga", "2b", 0, 0, 0.5]}, "method": {"name": "r²SCAN+rVV10 supercell at one k-point, searched from several starting structures in PBEsol, corrected for its size, and set against HSE06's band edges", "program": "VASP 6.6.1, with our DFT code for the band edges and the permittivity, and pydefect 0.10.1 for the correction"}, "notes": ["Charges from +3 to −3 were calculated, in a supercell of 96 atoms whose images lie 12.1 Å apart. There, at one mean-value k-point, away from Γ, VASP relaxed 41 defect structures with PBEsol, and then, with r²SCAN+rVV10, the best at each charge that the defect held. A relaxation stops, often at its first step in the second functional, once it is predicted to gain under 4 meV more in the first or 8 meV in the second, and that gain is counted. One that runs out of steps may have up to 50 meV left. The size correction (after Kumagai and Oba) uses a static permittivity taken as 10.7 to 10.8 by axis. In our DFT code's perturbation theory with r²SCAN a polar vibration is too near zero in frequency to fix the permittivity, and that vibration is taken as real and very soft. Of three sites it is on the one that is lowest at a charge of −3, by 0.02 and 0.06 eV in PBEsol. Its other charges were started only there, and on another site its levels may differ.", "The remaining notes are on the crystal's structure and ground state.", "r²SCAN+rVV10 puts Cu's and Ag's filled d levels too high, so such a compound's gap is typically 0.6 to 1.1 eV too narrow, and can close."], "caution": "Some of these results are doubtful; see the notes after them.", "values": {"host_band_gap_eV": 1.26, "stable_charges": null, "transition_levels": [{"charges": "+2/+1", "above_valence_band_eV": null, "below_conduction_band_eV": null}, {"charges": "+1/0", "above_valence_band_eV": null, "below_conduction_band_eV": null}, {"charges": "0/-1", "above_valence_band_eV": null, "below_conduction_band_eV": null}, {"charges": "-1/-2", "above_valence_band_eV": 0.78, "below_conduction_band_eV": 0.48}, {"charges": "-2/-3", "above_valence_band_eV": 1.09, "below_conduction_band_eV": 0.18}], "formation_energy_with_fermi_level_at_valence_band_top_eV": {"+3": 2.15, "+2": 2.06, "+1": null, "0": 2.21, "-1": 2.43, "-2": 3.21, "-3": 4.3}, "formation_energy_with_fermi_level_in_mid_gap_eV": 1.8, "growth_for_these_energies": {"favours_the_defect": "most", "chemical_potentials_from_elements_at_0_K_eV": {"Ga": -1.8}, "in_equilibrium_with": ["solid AgGaSe₂ from the Materials Project", "solid AgSe₂ (structure by analogy)"]}, "opposite_growth": {"chemical_potentials_from_elements_at_0_K_eV": {"Ga": -0.89}, "in_equilibrium_with": ["elemental Ag", "solid AgGaSe₂ from the Materials Project", "solid AgInSe₂ from the Materials Project", "solid InGaSe₃ from the Materials Project"], "adds_to_formation_energy_eV": 0.9}, "unpaired_electrons": {"+2": 1, "+1": 0, "0": 1, "-1": 2, "-2": 1, "-3": 0}, "capture_of_a_carrier": {"charge_before": -2, "captures": "hole", "zero_phonon_line_eV": 0.78, "relaxation_energy_eV": 0.07, "mean_phonon_energy_meV": null, "huang_rhys_factor": null, "classical_barrier_to_nonradiative_capture_eV": null, "emission_peak_if_radiative_eV": 0.71, "emission_width_at_300_K_eV": 0.14}}, "structure": {"cell": {"a": 6.027, "c": 33.686}, "sites": [["Ag", "2a", 0, 0, 0], ["Ag", "2c", 0, 0.5, 0.25], ["Ag", "4e", 0, 0, 0.3364], ["Ag", "4f", 0, 0.5, 0.5798], ["In", "4e", 0, 0, 0.166], ["Ga", "2b", 0, 0, 0.5], ["Ga", "2d", 0, 0.5, 0.75], ["Ga", "4f", 0, 0.5, 0.0804], ["Se", "8g", 0.2189, 0.2512, 0.46], ["Se", "8g", 0.229, 0.2606, 0.1204], ["Se", "8g", 0.2341, 0.2666, 0.7904]], "relaxed_in": "r²SCAN+rVV10", "starting_structure": "a calculated one from the Materials Project"}, "ground_state": {"method": "r²SCAN+rVV10", "program": "our DFT code", "energy_above_hull_meV_per_atom": 1, "magnetic_order": "none"}, "notes_on_the_results": {"notes": ["Aligned by the mean electrostatic potential, HSE06's valence-band top lies 0.35 eV below r²SCAN+rVV10's, and its conduction-band bottom 0.26 eV above r²SCAN+rVV10's, whose gap is 0.66 eV with the supercell's settings. Unless it is said below, a deep level stays put while those edges move, so its depth changes by that edge's shift.", "It isn't clear whether one of its orbitals shifts with a band edge from r²SCAN to HSE06, which leaves its donor level and its acceptor level unsettled.", "At a charge of −3, its 4 nearest Se (at first 2.42 Å away) move about 0.25 Å inwards. At a charge of −2, with one unpaired electron and 54% of the atoms' spin on four Se and three Ag, its 4 nearest Se (at first 2.42 Å away) move about 0.25 Å inwards. At a charge of −1, with two unpaired electrons and 43% of the atoms' spin on four Se and one Ag, its 4 nearest Se (at first 2.42 Å away) move about 0.25 Å inwards. At a charge of 0, with one unpaired electron and 41% of the atoms' spin on two Se and one Ag, its 4 nearest Se (at first 2.42 Å away) move by 0.2 to 0.6 Å inwards, and two Se have formed a bond of 2.47 Å. At a charge of +2, with one unpaired electron and 70% of the atoms' spin on four Se, one Se atom nearby moves 2.7 Å, into the empty site, and then has 3 Se at 2.46 to 2.63 Å.", "These energies put the crystal 1 meV per atom above its competing phases of other formulas, which is within the functional's error, so it is taken as level with them, which narrows the chemical potentials' range or fixes them.", "At a charge of −2 the defect can capture a hole from the valence-band top, which frees 0.78 eV. The atoms then move, by 2.7 amu^½ Å in mass-weighted distance, and give 0.07 eV to phonons, so the emission peaks at 0.71 eV. Of that relaxation, 0.04 eV is the correction for the cell's size, mostly for the ions' polarisation beyond it. The motion and its forces are only those within the cell. They relax too little within the cell for the phonons' energy to be told from noise, but by a classical estimate the band is 0.14 eV wide at half its height at 300 K. As it came, that energy is 24 meV, for a Huang–Rhys factor of 2.8, which is only for information. The two states' parabolas cross 1.9 eV up, which is the classical barrier to capture without light. Any error in HSE06's gap passes into these energies. With so little relaxation the barrier can't be told from noise either. In our tests in GaN, this method's emission peaks were 0.15 to 0.9 eV too low.", "At a charge of −1 or above, the vacancy's holes can bond the anions around it in many ways. So further starting structures brought those anions together, or moved one towards the empty site. The most promising new structures, if any, were also relaxed in r²SCAN+rVV10, and count where it finds them clearly lower. A still lower one isn't ruled out. That near the conduction-band bottom, and at so high a charge, (−2/−3) may not lie in the gap at all, given the error of the correction for the cell's size.", "These further numbers aren't settled. At a charge of −2 the search for a trapped hole found one that is bound by 1.01 eV, but only 21% of it lies on its leading atom. The distortion that traps the hole costs 0.11 eV, so that its light would peak at 0.14 eV.", "The closed shell at a charge of +1 came out unstable beside a stable open one, from whose structure it wasn't started. So a lower form or spin of it may have been missed, and its energy and levels aren't settled.", "These numbers aren't settled, and are only for information. The charges that came out stable are +2, 0, −1, −2 and −3. With the Fermi level at the valence-band top, the formation energy came out at 2.32 eV at a charge of +1. Counted from the valence-band top, the runs put the level (+2/0) at 0.07 eV and the level (0/−1) at 0.22 eV.", "At a charge of +3, where it isn't stable, the last carriers may be the band's own, which only so small a cell holds near the defect. The level (−2/−3) lies inside r²SCAN's own conduction band, and would leave the gap if it moved with that edge to HSE06's. The depth of the level (−2/−3) is nearly all the valence-band top's move to HSE06's and the size correction, so it may in truth be shallow. Its structure at a charge of +1 isn't described here, and may differ by bonds that are broken or made. Each charge's spin was chosen at a k-point that splits degenerate levels, and in PBEsol unless another came close there, so a higher one may be the true one. At a charge of +2 it has in effect become Se on Ga's site beside a vacancy of Se. No barrier to that change was calculated, so a plain vacancy may persist, with other levels. Only the nearest neighbours are listed, so longer bonds may be left out."], "on_the_method": {"known_error": "This sort of defect wasn't checked systematically, but donors' levels deeper than 0.1 eV were 0.4 eV from measured ones on average, and anion vacancies' 0.6 eV; formation energies were 0.5 eV off for Schottky and Frenkel pairs, nearly all in halides, and a like calculation of neutral oxygen vacancies was 0.8 eV off."}}, "run_times": {"this_property": ["Our DFT code, r²SCAN single point, 2 runs (24 atoms): 25 s (25 k-points) and 48 s (72 k-points) on 4 vCPUs (Intel Xeon 6975P-C).", "Our DFT code, r²SCAN single point with band energies (24 atoms, 49 k-points, bands at 44 k-points): 1.7 min on 4 vCPUs (Intel Xeon 6975P-C).", "Our DFT code, r²SCAN single point with band energies (24 atoms, 49 k-points, bands at 3 k-points): 24 s on 16 vCPUs (AMD EPYC).", "Our DFT code, HSE06 single point with band energies (24 atoms, 25 k-points, bands at 1 k-point): 6.4 min on 32 vCPUs (AMD EPYC).", "Our DFT code, r²SCAN single point with band energies (24 atoms, 49 k-points, bands at 4 k-points): 68 s on 4 vCPUs (Intel Xeon 6975P-C).", "Our DFT code, r²SCAN DFPT Γ-point phonons, permittivity and Born charges with their ground state (24 atoms, 72 k-points, further k-points of its own for the field's response): 6.0 min on 16 vCPUs (AMD EPYC).", "pydefect, finite-size charge corrections, 55 runs: 2 to 6 s each on 4 vCPUs (AMD EPYC), summing to 2.8 min.", "Its runs, timed or not, include those on the perfect crystal, and any on an element, but not those behind its hull of competing phases."]}}